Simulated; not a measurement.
{"formula": "ScZr2Fe", "space_group": "Imm2", "property": "magnetic ground state among collinear orders", "method": {"name": "r²SCAN", "program": "dft", "known_error": "On metals of V to Ni other than oxides and halides in our tests, it told rightly whether a magnet has a net moment or is an antiferromagnet in 82 of 96, made strong magnets' net moments 14% too large on average, and gave moments to 13 of 22 that have no magnetic order. Its competing phases and elements may have used any of our builds. Put on one zero, their energies agreed within 0.13 meV per atom in nine of ten, but about one magnetic run in fifty ended in another state."}, "notes": ["The moments are spins alone, and a site's is that within a sphere whose radius is about 0.4 of its atom's shortest bond.", "A label such as Zr1 counts that element's sites, in the structure's order.", "r²SCAN puts the magnetic metals Cr, Fe and Co too low in energy beside many of their compounds, so one that has been made can seem unstable, most of all where that element is among its competing phases.", "Plain r²SCAN's moments in the antiferromagnetic metals that we tested were about right where the measured ones are large, but 1 to 2 μB too high where those are about 2 μB or less. Plain r²SCAN also gives moments, small or large, to many metals that have no magnetic order."], "caution": "Some of these results are doubtful; see the notes after them.", "values": {"magnetic_order": "antiferromagnetic", "kind_of_order_is_decided_in_this_method": true, "net_moment_μB_per_formula_unit": 0.0, "site_moments_μB": {"Sc": [0.14, -0.14], "Zr1": [0.15, -0.15], "Zr2": [0.35, -0.35], "Fe": [1.55, -1.55]}, "list_of_orders": [{"order": "the ground state's order (spins opposed in none of the Fe–Fe pairs at 3.31 Å, none at 4.83 Å and all at 5.75 Å)", "energy_meV_per_magnetic_atom": -28}, {"order": "spins opposed in none of the Fe–Fe pairs at 3.31 Å, all at 4.83 Å and half at 5.75 Å", "energy_meV_per_magnetic_atom": -12.5}, {"order": "parallel spins on Fe", "energy_meV_per_magnetic_atom": 0}, {"order": "spins opposed in all of the Fe–Fe pairs at 3.31 Å, all at 4.83 Å and half at 5.75 Å (1.1 μB on Fe)", "energy_meV_per_magnetic_atom": 56}]}, "structure": {"cell": {"a": 3.318, "b": 4.824, "c": 9.915}, "sites": [["Sc", "2a", 0, 0, 0], ["Zr", "2a", 0, 0, 0.4127], ["Zr", "2b", 0, 0.5, 0.2075], ["Fe", "2b", 0, 0.5, 0.7123]], "relaxed_in": "r²SCAN", "starting_structure": "a calculated one from the Alexandria database"}, "ground_state": {"method": "r²SCAN", "program": "dft", "energy_above_hull_meV_per_atom": 119}, "notes_on_the_results": {"notes": ["By their coarse meshes of k-points, the list's energies can be several meV off.", "Spins are parallel out to 4.82 Å, and opposed in all of the Fe–Fe pairs at 5.76 Å and in none at 5.85 Å. The spins form alternating (001) layers, 5.0 Å apart.", "This is the lowest state found from 13 collinear starts. The list's distances and energies, per Fe, are from rougher runs with fewer k-points, on the structure relaxed from parallel spins. With the two compared states relaxed and with the full k-points, this state lies 29 meV per Fe below the state whose large Fe spins are parallel. The list leaves out further states, from +58 up."]}}